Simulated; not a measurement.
{"formula": "PdVTe4", "space_group": "Cm", "property": "one free layer's structure and bands, and the energy to peel it off the crystal", "method": {"name": "r²SCAN+rVV10", "program": "dft", "known_error": "Layers with moments or a Hubbard U are all but untested against measurement, and in our tests of r²SCAN+rVV10 on others its exfoliation energies lay within the wide scatter of measurements for three crystals and 35% under the one measurement for a fourth, and of gapless layers only graphene has been compared, whose work function it put 0.3 eV too low."}, "notes": ["Energies are for each Å² that the layer has in the crystal.", "The layer is polar, so its work functions are for its lower face and then its upper one, by the heights in its structure.", "The layer's values leave out spin–orbit coupling.", "The free layer keeps the order of spins that it has within the crystal, though the crystal as a whole is antiferromagnetic, and no other was tried.", "r²SCAN can give a metal moments that the real one lacks, so the layer's may be false, and so may the bands that it has with them.", "The shortest contact between the crystal's layers is Te–Te.", "The layer was relaxed with about 14 Å of vacuum between its images, keeping its symmetry, and wasn't tested for distortions or unstable vibrations. Its cell is converged to about 0.3% by its stress, with any steps made between relaxations in fixed cells.", "The space group and the ground state are the bulk crystal's, as are the sizes of the errors in the later notes, though their warnings about the method hold for the layer too.", "The remaining notes are on the crystal's structure and ground state.", "r²SCAN+rVV10 can give a metal moments that are too large, or that the real one lacks, and can choose the wrong order."], "caution": "Some of these results are doubtful; see the notes after them.", "values": {"exfoliation_energy_meV_per_Å2": 24.5, "exfoliation_energy_meV_per_atom": 101, "layer_band_gap_eV": 0.0, "layer_states_at_fermi_level_per_eV_per_atom": 0.22, "layer_band_overlap_eV": 0.63, "layer_work_function_eV": [4.88, 4.77], "layer_step_in_vacuum_level_eV": 0.11, "layer_magnetic_order": "ferromagnetic", "layer_net_moment_μB_per_formula_unit": 1.1, "layer_thickness_between_outermost_nuclei_Å": 3.72, "layer_strain_when_freed_percent": {"least": -2.1, "greatest": -2.0}, "layer_spacing_in_the_crystal_Å": 6.19, "shortest_contact_between_layers_Å": 3.66}, "structure": {"free_layer": {"layer_group_in_its_standard_setting": "pm11", "cell": {"a": 3.808, "b": 6.263, "gamma": 90.0}, "columns": ["element", "x", "y", "height_Å", "moment_within_its_sphere_μB"], "atoms": [["Pd", 0.0, 0.0715, 0.062, 0.04], ["V", 0.5, 0.6634, -0.049, -1.4], ["Te", 0.0, 0.7567, -1.858, 0.1], ["Te", 0.5, 0.2775, -1.325, 0.05], ["Te", 0.0, 0.451, 1.413, 0.07], ["Te", 0.5, 0.9347, 1.858, 0.06]], "relaxed_in": "r²SCAN+rVV10"}, "bulk_crystal": {"cell": {"a": 13.533, "b": 3.884, "c": 6.398, "beta": 113.75}, "sites": [["Pd", "2a", 0, 0, 0], ["V", "2a", 0.4866, 0, 0.5815], ["Te", "2a", 0.0982, 0, 0.4632], ["Te", "2a", 0.3899, 0, 0.1095], ["Te", "2a", 0.6423, 0, 0.98], ["Te", "2a", 0.8467, 0, 0.5663]], "relaxed_in": "r²SCAN+rVV10", "starting_structure": "a calculated one from the Alexandria database"}}, "ground_state": {"method": "r²SCAN+rVV10", "program": "dft", "energy_above_hull_meV_per_atom": 93, "magnetic_order": "antiferromagnetic"}, "notes_on_the_results": {"notes": ["The layer's bands overlap only slightly, and the method makes gaps too narrow, so the real layer may have one."]}, "run_times": {"this_property": ["r²SCAN+rVV10 single point, 12 runs (spin-polarised): from 16 s (6 atoms, 135 k-points, cell with vacuum) to 2.7 min (12 atoms, 756 k-points) on 16 vCPUs (AMD EPYC), summing to 21 min.", "r²SCAN+rVV10 relaxation in a fixed cell, 5 runs (6 atoms, 126 k-points, spin-polarised, cell with vacuum): from 24 s (5 steps) to 30 s (6 steps) on 16 vCPUs (AMD EPYC), summing to 2.2 min.", "r²SCAN+rVV10 single point with band energies, 3 runs (6 atoms, 135 k-points, spin-polarised, cell with vacuum): from 23 s (bands at 38 k-points) to 32 s (bands at 176 k-points) on 16 vCPUs (AMD EPYC), summing to 79 s.", "Together these used 6.6 vCPU-hours."]}}